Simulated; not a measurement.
{"formula": "MgFe2Mo2O8Cl2", "space_group": "C2/m", "property": "effective masses", "method": {"name": "r²SCAN+U without spin–orbit coupling or phonons, as the bare bands' conductivity masses, averaged over each edge's carriers at 300 K", "program": "The DFT code and BoltzTraP2 26.3.1"}, "notes": ["A carrier's mass is the harmonic mean over directions.", "The distance to the next band is the least at one k-point, among the states within 0.1 eV of the edge.", "The moments are held in their order, which a real crystal may have lost at 300 K. Another order, even of nearly the same energy, can halve or double a heavy mass.", "These masses can depend strongly on the U, and with the same U two codes differed by a quarter in one of our tests. Real carriers in such a crystal may hop as small polarons, which are left out.", "The remaining notes are on the crystal's structure and ground state.", "In our tests on oxides, the gap in r²SCAN with a U missed measured ones by 0.5 eV on average, and was about as often too wide as too narrow.", "r²SCAN+U can choose the wrong magnetic order, or give one to a crystal that really has none."], "caution": "Some of these results are doubtful; see the notes after them.", "values": {"electron_mass_mₑ": 2.9, "electron_masses_by_direction_mₑ": {"along b": 1.6, "along a": 2.6, "along c": 35}, "electron_density_of_states_mass_mₑ": 3.5, "effective_density_of_conduction_states_at_300_K_per_cm3": 1.7e+20, "distance_to_the_next_conduction_band_of_its_spin_eV": 0.03, "hole_mass_mₑ": 6.7, "hole_masses_by_direction_mₑ": {"along a": 4.0, "along b": 5.6, "along c": 50}, "hole_density_of_states_mass_mₑ": 5.7, "effective_density_of_valence_states_at_300_K_per_cm3": 3.5e+20, "distance_to_the_next_valence_band_of_its_spin_eV": 0.02}, "structure": {"cell": {"a": 9.912, "b": 9.901, "c": 5.118, "beta": 91.63}, "sites": [["Mg", "2a", 0, 0, 0], ["Fe", "4i", 0.2515, 0, 0.3153], ["Mo", "4h", 0, 0.2417, 0.5], ["O", "8j", 0.0809, 0.1356, 0.267], ["O", "8j", 0.1199, 0.343, 0.6609], ["Cl", "4i", 0.2302, 0, 0.8097]], "relaxed_in": "r²SCAN+U (U = 2.5 eV on Fe and 2.7 eV on Mo)", "starting_structure": "a calculated one from the Materials Project"}, "ground_state": {"method": "r²SCAN+U", "program": "dft", "energy_above_hull_meV_per_atom": 17, "magnetic_order": "antiferromagnetic"}, "notes_on_the_results": {"notes": ["The magnetic cell is twice as large as the crystal's primitive cell. That folds the bands, so the next band can be the same one, brought from another wavevector."], "on_the_method": {"known_error": "We have no test on magnets or on bands as narrow as its holes', whose masses depend strongly on the functional and the U, and whose real carriers often hop as small polarons."}}, "run_times": {"this_property": ["r²SCAN+U single point with band energies, 5 runs (30 atoms, 80 k-points, spin-polarised): from 51 s (bands at 33 k-points) to 4.2 min (bands at 320 k-points) on 16 vCPUs, summing to 10 min.", "BoltzTraP2, band interpolation and Boltzmann transport (30 atoms, 16 bands, 314 irreducible k-points): 5 s on 4 vCPUs (AMD EPYC).", "Together these used 2.7 vCPU-hours."]}}